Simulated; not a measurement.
{"formula": "CuZn5", "space_group": "Pmma", "property": "Bader charges", "method": {"name": "r²SCAN, with Bader's analysis of the density", "program": "our DFT code", "known_error": "In our tests on over 100 crystals, our DFT code's and VASP's mean charges of an element differed by 0.01 e in the median, and by about 0.3 e at most, in perchlorates, where our DFT code's match a calculation with all the electrons."}, "notes": ["Sites are numbered by element in the order of the structure's list, and are given only where an element's atoms differ by 0.05 e or more.", "A Bader charge is not an oxidation state: in a salt it's usually smaller, and in an alloy it also counts how the atoms share the space.", "Our own script averages the atoms' charges, and gives any maximum of the density on a bond between two like atoms of a non-metal or metalloid to those atoms.", "Electrons between the atoms, as in an electride, count as an atom's unless the density has a maximum there."], "caution": "The crystal's structure or ground state is in some doubt; see the notes after the results.", "structure": {"cell": {"a": 12.687, "b": 2.716, "c": 4.677}, "sites": [["Cu", "2e", 0.25, 0, 0.1648], ["Zn", "2f", 0.25, 0.5, 0.6691], ["Zn", "4i", 0.0841, 0, 0.8354], ["Zn", "4j", 0.0869, 0.5, 0.3302]], "relaxed_in": "r²SCAN", "starting_structure": "a calculated one from the Alexandria database"}, "values": {"mean_charges_e": {"Cu": -0.16, "Zn": 0.03}, "charges_of_unlike_sites_e": {"Zn1": 0.07, "Zn2": 0.01, "Zn3": 0.04}, "mean_basin_volumes_Å3": {"Cu": 13.2, "Zn": 13.5}}, "ground_state": {"method": "r²SCAN", "program": "our DFT code", "energy_above_hull_meV_per_atom": 8, "magnetic_order": "none"}, "notes_on_the_results": {"notes": ["The remaining notes are on the crystal's structure and ground state.", "Another structure of this formula, one from OQMD in space group P-62m, lies 8 meV per atom below the crystal."]}, "run_times": {"this_property": ["Our DFT code, r²SCAN single point with Bader charges (12 atoms, 528 k-points): 77 s on 4 vCPUs (Intel Xeon)."]}}